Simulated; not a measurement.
{"formula": "SrVHTeO6", "space_group": "P2_1/c", "property": "band gap", "method": {"name": "HSE06, without phonons or spin–orbit coupling, but for the values that name the coupling", "program": "dft"}, "notes": ["HSE06's band edges were sought on its k-mesh, at points where the ground state's bands lie at or near their edges, and where its own levels pointed to a narrower gap. So a place that symmetry doesn't fix is usually taken from those bands, and is only rough.", "The change that spin–orbit coupling makes to the gap is from HSE06 made self-consistent with it.", "Coordinates of k are in the reciprocal axes of the conventional cell."], "values": {"band_gap_eV": 4.67, "gap_type": "indirect, but nearly direct", "valence_top_at": "near k = (0, 0.41, 0)", "conduction_bottom_at": "zone-boundary point k = (0, 0.5, 0.5)", "least_direct_gap_eV": 4.7, "least_direct_gap_at": "zone-boundary point k = (0, 0.5, 0.5)", "band_gap_with_spin_orbit_eV": 4.65, "least_direct_gap_with_spin_orbit_eV": 4.67}, "structure": {"cell": {"a": 7.011, "b": 6.848, "c": 12.049, "beta": 101.08}, "sites": [["Sr", "4e", 0.0958, 0.0201, 0.3377], ["V", "4e", 0.3429, 0.1605, 0.6407], ["H", "4e", 0.0844, 0.5409, 0.4075], ["Te", "4e", 0.3055, 0.6592, 0.5784], ["O", "4e", 0.0855, 0.6377, 0.641], ["O", "4e", 0.1648, 0.661, 0.4224], ["O", "4e", 0.2109, 0.1922, 0.7399], ["O", "4e", 0.22, 0.5178, 0.0516], ["O", "4e", 0.3487, 0.1239, 0.0591], ["O", "4e", 0.4371, 0.5751, 0.8024]], "relaxed_in": "r²SCAN", "starting_structure": "a calculated one from the Materials Cloud three-dimensional crystals database, as copied in the data set Massive Atomic Diversity"}, "ground_state": {"method": "r²SCAN", "program": "dft", "energy_above_hull_meV_per_atom": 0, "band_gap_eV": 3.66, "band_gap_with_spin_orbit_eV": 3.65, "magnetic_order": "none"}, "notes_on_the_results": {"notes": ["At their nearest, the two edges' k-points lie 0.28 Å⁻¹ apart."], "on_the_method": {"known_error": "In our tests on 35 oxides of early transition metals to which it gave over 4 eV, HSE06's gap was always wider than the measured one, mostly an edge of absorption, by 1.0 eV on average."}}, "run_times": {"this_property": ["HSE06 single point with band energies, 2 runs (40 atoms): 30 s (8 k-points, bands at 2 k-points) and 49 s (12 k-points, bands at 8 k-points) on 16 vCPUs (AMD EPYC).", "HSE06+SOC single point with band energies (40 atoms, 8 k-points, bands at 2 k-points): 2.3 min on 32 vCPUs (AMD EPYC).", "Together these used 96 vCPU-minutes."]}}